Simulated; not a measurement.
{"formula": "ZnSe", "space_group": "P6_3mc", "property": "effective masses", "method": {"name": "r²SCAN without spin–orbit coupling or phonons, as the bare bands' conductivity masses, averaged over each edge's carriers at 300 K", "program": "The DFT code and BoltzTraP2 26.3.1", "known_error": "In our tests against HSE06 with spin–orbit coupling, r²SCAN's mean masses were 8% off for the electrons of 12 semiconductors and 13% off for the holes of nine, which were mostly too light."}, "notes": ["A carrier's mass is the harmonic mean over directions.", "The distance to the next band is the least at one k-point, among the states within 0.1 eV of the edge.", "Spin–orbit coupling splits a degenerate valence top, and can make the holes' density-of-states mass lighter.", "The remaining notes are on the crystal's structure and ground state.", "A crystal with this formula and space group has been made, but this one began from another, predicted structure, and needn't have the same arrangement of atoms.", "The gap in r²SCAN is typically 20 to 30% too narrow, by our tests."], "structure": {"cell": {"a": 4.005, "c": 19.65}, "sites": [["Zn", "2a", 0, 0, 0], ["Zn", "2b", "1/3", "2/3", 0.1669], ["Zn", "2b", "1/3", "2/3", 0.8333], ["Se", "2a", 0, 0, 0.1251], ["Se", "2b", "1/3", "2/3", 0.2917], ["Se", "2b", "1/3", "2/3", 0.9581]], "relaxed_in": "r²SCAN", "starting_structure": "a calculated one from the Alexandria database"}, "values": {"electron_mass_mₑ": 0.13, "electron_masses_by_direction_mₑ": {"in the ab plane": 0.14, "along c": 0.13}, "electron_density_of_states_mass_mₑ": 0.13, "effective_density_of_conduction_states_at_300_K_per_cm3": 1.2e+18, "conduction_bottom_at": "Γ", "distance_to_the_next_conduction_band_eV": 0.9, "hole_mass_mₑ": 0.99, "hole_masses_by_direction_mₑ": {"in the ab plane": 0.93, "along c": 1.1}, "hole_density_of_states_mass_mₑ": 1.6, "effective_density_of_valence_states_at_300_K_per_cm3": 5.2e+19, "valence_top_at": "Γ", "distance_to_the_next_valence_band_eV": 0.0}, "measured": ["Measured on ZnSe (F-43m): electron mass 0.14 m_e (298 K).", "Measured on ZnSe (F-43m): electron mass 0.142 m_e.", "Measured on ZnSe (zincblende, F-43m): electron mass 0.14 m_e (300 K).", "Measured on ZnSe (F-43m): electron mass 0.16 m_e (298 K, density-of-states).", "Measured on ZnSe (zincblende, F-43m): electron mass 0.14 m_e.", "Measured on ZnSe (cubic, F-43m): electron mass 0.16 m_e.", "Measured on ZnSe (F-43m): electron mass 0.134 m_e.", "Measured on ZnSe (zincblende, F-43m): electron mass 0.145 m_e (300 K).", "Measured on ZnSe (phase not stated): hole mass 0.6 m_e (300 K, zincblende and wurtzite not distinguished).", "Measured on ZnSe (zincblende, F-43m): hole mass 0.6 m_e (300 K).", "Measured on ZnSe (zincblende, F-43m): hole mass 0.6 m_e.", "Measured on ZnSe (F-43m): hole mass 0.6 m_e (density-of-states)."], "ground_state": {"method": "r²SCAN", "program": "dft", "energy_above_hull_meV_per_atom": 0, "magnetic_order": "none"}, "notes_on_the_results": {"notes": ["Two bands meet at the valence top."]}, "run_times": {"this_property": ["r²SCAN single point with band energies, 3 runs (12 atoms, 72 k-points): from 15 s (bands at 28 k-points) to 28 s (bands at 54 k-points) on 4 vCPUs (AMD EPYC), summing to 66 s.", "r²SCAN single point with band energies, 3 runs (12 atoms, 72 k-points): from 16 s (bands at 69 k-points) to 27 s (bands at 320 k-points) on 16 vCPUs (AMD EPYC), summing to 66 s.", "BoltzTraP2, band interpolation and Boltzmann transport (12 atoms, 9 bands, 157 irreducible k-points): 25 s on 4 vCPUs (Intel Xeon).", "Together these used 24 vCPU-minutes."]}}